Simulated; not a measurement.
{"formula": "C18H14Cl4N2O6", "space_group": "P-1", "property": "electric field gradients and quadrupole couplings", "method": {"name": "r²SCAN+rVV10", "program": "dft", "known_error": "In our tests on 74 crystals, 83 quadrupole couplings of various elements lay typically 10% from the measured ones, and within 25% four times in five, though small ones can be far off."}, "notes": ["The gradients are for atoms at rest. Vzz is the tensor's principal value of largest size. A coupling is the size of eQVzz/h, for the isotope's tabulated quadrupole moment Q (Stone, IAEA, INDC(NDS)-0833, 2021). A site's number counts its element's sites in the structure's order.", "Our tests had no ²H, and no ¹⁴N in a molecule. Where water or a CH₃, NH₃ or NH₄ group turns, a measured coupling is an average, and can be far smaller.", "The remaining notes are on the crystal's structure and ground state.", "In a crystal of molecules, the gap in r²SCAN+rVV10 was typically 35 to 45% narrower than by G₀W₀ in our tests."], "caution": "Some of these results are doubtful; see the notes after them.", "values": {"sites": {"C1": {"Vzz_1e21_V_per_m2": 2.72, "asymmetry": 0.86}, "C2": {"Vzz_1e21_V_per_m2": 3.51, "asymmetry": 0.34}, "C3": {"Vzz_1e21_V_per_m2": 1.84, "asymmetry": 0.22}, "C4": {"Vzz_1e21_V_per_m2": 3.24, "asymmetry": 0.22}, "C5": {"Vzz_1e21_V_per_m2": 2.53, "asymmetry": 0.93}, "C6": {"Vzz_1e21_V_per_m2": 3.45, "asymmetry": 0.05}, "C7": {"Vzz_1e21_V_per_m2": 3.36, "asymmetry": 0.34}, "C8": {"Vzz_1e21_V_per_m2": -3.35, "asymmetry": 0.91}, "C9": {"Vzz_1e21_V_per_m2": -3.3, "asymmetry": 0.86}, "H1": {"Vzz_1e21_V_per_m2": 2.8, "asymmetry": 0.08, "isotope": "2H", "quadrupole_coupling_size_MHz": 0.193, "highest_NQR_line_MHz": 0.149}, "H2": {"Vzz_1e21_V_per_m2": 3.34, "asymmetry": 0.13, "isotope": "2H", "quadrupole_coupling_size_MHz": 0.231, "highest_NQR_line_MHz": 0.18}, "H3": {"Vzz_1e21_V_per_m2": 2.53, "asymmetry": 0.08, "isotope": "2H", "quadrupole_coupling_size_MHz": 0.175, "highest_NQR_line_MHz": 0.135}, "H4": {"Vzz_1e21_V_per_m2": 2.72, "asymmetry": 0.08, "isotope": "2H", "quadrupole_coupling_size_MHz": 0.188, "highest_NQR_line_MHz": 0.145}, "H5": {"Vzz_1e21_V_per_m2": 3.73, "asymmetry": 0.12, "isotope": "2H", "quadrupole_coupling_size_MHz": 0.258, "highest_NQR_line_MHz": 0.201}, "H6": {"Vzz_1e21_V_per_m2": 2.76, "asymmetry": 0.08, "isotope": "2H", "quadrupole_coupling_size_MHz": 0.191, "highest_NQR_line_MHz": 0.147}, "H7": {"Vzz_1e21_V_per_m2": 1.53, "asymmetry": 0.22, "isotope": "2H", "quadrupole_coupling_size_MHz": 0.106, "highest_NQR_line_MHz": 0.085}, "O1": {"Vzz_1e21_V_per_m2": -12.0, "asymmetry": 0.59, "isotope": "17O", "quadrupole_coupling_size_MHz": 7.43, "highest_NQR_line_MHz": 2.1}, "O2": {"Vzz_1e21_V_per_m2": -13.1, "asymmetry": 0.87, "isotope": "17O", "quadrupole_coupling_size_MHz": 8.11, "highest_NQR_line_MHz": 2.19}, "O3": {"Vzz_1e21_V_per_m2": -11.6, "asymmetry": 0.53, "isotope": "17O", "quadrupole_coupling_size_MHz": 7.15, "highest_NQR_line_MHz": 2.04}, "N": {"Vzz_1e21_V_per_m2": -2.69, "asymmetry": 0.52, "isotope": "14N", "quadrupole_coupling_size_MHz": 1.33, "highest_NQR_line_MHz": 1.17}, "Cl1": {"Vzz_1e21_V_per_m2": 36.4, "asymmetry": 0.13, "Vzz_axis": "towards a neighbouring C", "isotope": "35Cl", "quadrupole_coupling_size_MHz": 72.0, "highest_NQR_line_MHz": 36.1}, "Cl2": {"Vzz_1e21_V_per_m2": 36.5, "asymmetry": 0.14, "Vzz_axis": "towards a neighbouring C", "isotope": "35Cl", "quadrupole_coupling_size_MHz": 72.2, "highest_NQR_line_MHz": 36.2}}}, "structure": {"cell": {"a": 6.144, "b": 9.159, "c": 9.776, "alpha": 63.64, "beta": 89.06, "gamma": 75.37}, "sites": [["C", "2i", 0.0767, 0.1375, 0.4811], ["C", "2i", 0.0829, 0.4824, 0.9496], ["C", "2i", 0.0943, 0.9026, 0.4259], ["C", "2i", 0.1121, 0.3382, 0.9273], ["C", "2i", 0.1711, 0.0404, 0.4072], ["C", "2i", 0.1996, 0.7973, 0.346], ["C", "2i", 0.2164, 0.5922, 0.8739], ["C", "2i", 0.2655, 0.3097, 0.8313], ["C", "2i", 0.3639, 0.5586, 0.7773], ["H", "2i", 0.0171, 0.2468, 0.9828], ["H", "2i", 0.1269, 0.989, 0.8705], ["H", "2i", 0.2101, 0.7042, 0.8882], ["H", "2i", 0.2968, 0.199, 0.8119], ["H", "2i", 0.2504, 0.8755, 0.0326], ["H", "2i", 0.4666, 0.6408, 0.7123], ["H", "2i", 0.4965, 0.3967, 0.6798], ["O", "2i", 0.1247, 0.8512, 0.2089], ["O", "2i", 0.2677, 0.9012, 0.9257], ["O", "2i", 0.3547, 0.6663, 0.424], ["N", "2i", 0.3842, 0.4204, 0.7576], ["Cl", "2i", 0.1691, 0.3087, 0.4595], ["Cl", "2i", 0.3827, 0.087, 0.2906]], "relaxed_in": "r²SCAN+rVV10", "starting_structure": "a measured one from the Crystallography Open Database"}, "ground_state": {"method": "r²SCAN+rVV10", "program": "dft", "energy_above_hull_meV_per_atom": 252, "magnetic_order": "none"}, "notes_on_the_results": {"notes": ["By Löwdin's projections, Cl1's p orbital along the axis of Vzz holds 1.25 electrons, and the two across it 1.93 each on average; Cl2's p orbital along the axis of Vzz holds 1.24 electrons, and the two across it 1.93 each on average. These counts move charge from anions to cations, so they compare only between sites with like neighbours, and to about 0.03 electron. In our tests such counts followed large changes of a gradient, but not always those of about 10%.", "Where the asymmetry is near 1, Vzz's sign and axis say little.", "The remaining notes are on the crystal's structure and ground state.", "Its volume ends 5% smaller than in the measured structure from which it began. The calculation leaves out thermal and zero-point expansion."]}, "run_times": {"this_property": ["r²SCAN+rVV10 single point with electric field gradients (44 atoms, 80 k-points): 25 s on 16 vCPUs (Intel Xeon).", "r²SCAN+rVV10 single point (44 atoms, 80 k-points): 20 s on 16 vCPUs (AMD EPYC).", "Together these used 12 vCPU-minutes."]}}